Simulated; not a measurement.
{"formula": "BiCu2Br6", "space_group": "C2/m", "property": "magnetic ground state among collinear orders", "method": {"name": "r²SCAN+rVV10", "program": "dft", "known_error": "On oxides and halides that come out as metals without a U in our tests, it told rightly whether a magnet has a net moment or is an antiferromagnet in 25 of 44, and gave moments to 32 of 38 that have no magnetic order. Its competing phases and elements may have used any of our builds. Put on one zero, their energies agreed within 0.13 meV per atom in nine of ten, but about one magnetic run in fifty ended in another state."}, "notes": ["The moments are spins alone, and a site's is that within a sphere whose radius is about 0.4 of its atom's shortest bond.", "A label such as Br2 counts that element's sites, in the structure's order.", "The values with spin–orbit coupling rest on a further run, with no atom moved and the spins started along c. All the others leave it out.", "r²SCAN binds monovalent Cu in halides too weakly against divalent Cu and the metal, by 0.3 to 0.5 eV for each Cu atom in our tests against measurement. So it makes the real CuCl, CuBr and CuI unstable, and halides with less Cu too stable.", "Without a U, r²SCAN+rVV10 can turn an insulating oxide or halide with moments into a metal.", "r²SCAN+rVV10 can give a metal moments that are too large, or that the real one lacks, and can choose the wrong order."], "caution": "Some of these results are doubtful; see the notes after them.", "structure": {"cell": {"a": 14.735, "b": 3.969, "c": 9.251, "beta": 97.67}, "sites": [["Bi", "2a", 0, 0, 0], ["Cu", "4i", 0.198, 0, 0.3892], ["Br", "4i", 0.0387, 0, 0.3118], ["Br", "4i", 0.2151, 0, 0.6578], ["Br", "4i", 0.3618, 0, 0.0226]], "relaxed_in": "r²SCAN+rVV10", "starting_structure": "a calculated one from the Alexandria database"}, "values": {"magnetic_order": "ferromagnetic", "kind_of_order_is_decided_in_this_method": false, "net_moment_μB_per_formula_unit": 1.0, "magnetisation_T": 0.043, "site_moments_μB": {"Cu": 0.31, "Br2": 0.11}, "spin_polarisation_at_fermi_level_percent": -98, "whole_band_gap_of_the_insulating_spin_eV": 2.32, "with_spin_orbit": {"sizes_of_spin_moments_μB": {"Cu": 0.3}, "net_spin_moment_μB_per_formula_unit": 0.98}, "without_it_on_the_same_k_points": {"sizes_of_spin_moments_μB": {"Cu": 0.31}, "net_spin_moment_μB_per_formula_unit": 1.0}, "list_of_orders": [{"order": "parallel spins", "energy_meV_per_magnetic_atom": 0}, {"order": "spins opposed in none of the Cu–Cu pairs at 3.11 Å, none at 6.44 Å and all at 7.82 Å", "energy_meV_per_magnetic_atom": 0.5}, {"order": "spins opposed in none of the Cu–Cu pairs at 3.11 Å, all at 6.44 Å and all at 7.82 Å", "energy_meV_per_magnetic_atom": 1.9}, {"order": "spins opposed in none of the Cu–Cu pairs at 3.11 Å, all at 6.44 Å and none at 7.82 Å", "energy_meV_per_magnetic_atom": 2.4}]}, "ground_state": {"method": "r²SCAN+rVV10", "program": "dft", "energy_above_hull_meV_per_atom": 44}, "notes_on_the_results": {"notes": ["By their coarse meshes of k-points, the list's energies can be several meV off.", "The polarisation is averaged over about 0.1 eV, and is negative since it favours the minority spin.", "The crystal's relaxation moved far from the starting structure.", "The magnetic order is undecided, since the lowest states are too close to rank with confidence. One of them has opposed spins and no net moment, and the values are for another.", "This is the lowest state found from 17 collinear starts. The list's distances and energies, per Cu, are from rougher runs with fewer k-points, on the structure relaxed from parallel spins. With the full k-points, and relaxed only where that promised a gain, the best other state lies 0.6 meV per Cu higher. The list leaves out further states, from +18.1 up.", "It is a half-metal, with its gap in the majority spin."]}}